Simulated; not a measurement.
{"formula": "LaCo4Cu", "space_group": "P-6m2", "property": "orbital make-up of the electronic states", "method": {"name": "r²SCAN, with Löwdin's projections of the states", "program": "our DFT code", "known_error": "In our tests on 61 crystals, our DFT code and VASP agreed within 0.05 eV on a centre and 1 point on a share nine times in ten, but another choice of orbitals often changes a share by 10 to 60% of itself, and typically moves a centre by 0.1 eV, or by 0.3 for an early metal's d and 0.7 for a metal's p."}, "notes": ["Our DFT code projects the states on free atoms' orbitals, made orthogonal by Löwdin's method, and our own script averages over energy, so counts and shares are approximate.", "A shell's centre is the mean energy of the middle 80% of its filled states, over all its element's atoms, and its marks are the means around their 10% and 90% points. Its count includes its share of the bonds, so a formally empty shell has one too.", "Energies are from the Fermi level, and states are counted down to −12 eV, or −17 for La 5d. A shell may have gaps between its marks, so its centre is a mean and needn't be a level. Weight in a distant band can pull a mark far out, and the centre too.", "Densities of states are of both spins, and are converged to about 5%, except beside narrow peaks and in dips. Those at the Fermi level are averaged over about 0.1 eV, so beside a steep edge they take in its tail.", "The rest of the states lies in shells that aren't named, such as most elements' outer s, or in no orbital, as between the atoms. Most metals' empty p shells aren't projected on, so their neighbours' counts and shares take in part of that weight.", "The d shell of La is wide enough to take in part of the neighbours' states, so its weight in the filled states and at the Fermi level can be too high.", "The f shell of La is empty in the free atom, so its count is mixed in from other states, and its weight in the filled states and at the Fermi level depends much on the projection.", "The remaining notes are on the crystal's structure and ground state.", "r²SCAN puts the magnetic metals Cr, Fe and Co too low in energy beside many of their compounds, so one that has been made can seem unstable, most of all where that element is among its competing phases.", "r²SCAN can give a metal moments that are too large, or that the real one lacks, and can choose the wrong order."], "caution": "The crystal's structure or ground state is in some doubt; see the notes after the results.", "structure": {"cell": {"a": 5.031, "c": 3.998}, "sites": [["La", "1a", 0, 0, 0], ["Co", "1c", "1/3", "2/3", 0], ["Co", "3k", 0.4992, 0.5008, 0.5], ["Cu", "1e", "2/3", "1/3", 0]], "relaxed_in": "r²SCAN", "starting_structure": "a guess, made by putting other elements into another crystal's structure, and relaxing or resizing it with learned potentials"}, "values": {"filled_shells": {"La 5d": {"electrons_per_atom": 2.6, "centre_eV": -2.86, "lower_mark_eV": -5.3, "upper_mark_eV": -0.6}, "La 4f": {"electrons_per_atom": 0.2, "centre_eV": -1.94, "lower_mark_eV": -4.0, "upper_mark_eV": -0.3}, "Co 3d": {"electrons_per_atom": 7.8, "centre_eV": -2.36, "lower_mark_eV": -4.1, "upper_mark_eV": -0.7}, "Cu 3d": {"electrons_per_atom": 9.7, "centre_eV": -3.37, "lower_mark_eV": -4.3, "upper_mark_eV": -1.9}}, "states_at_the_fermi_level_per_eV_per_atom": 0.73, "mean_states_per_eV_per_atom_in_ranges_from_the_fermi_level": {"−1.5 to 0 eV": 1.14, "−0.3 to 0 eV": 0.91, "0 to 0.3 eV": 0.82, "0 to 1.5 eV": 0.94}, "shares_at_the_fermi_level_percent": {"Co 3d": 69, "La 5d": 12, "Cu 3d": 2, "La 4f": 2, "the rest": 15}, "states_at_the_fermi_level_per_eV_per_atom_of_its_element": {"La 5d": 0.55, "La 4f": 0.071, "Co 3d": 0.75, "Cu 3d": 0.096}}, "ground_state": {"method": "r²SCAN", "program": "our DFT code", "energy_above_hull_meV_per_atom": 121, "magnetic_order": "ferromagnetic"}, "notes_on_the_results": {"notes": ["Within 1.5 eV of the Fermi level the density of states, per eV and atom and averaged over about 0.1 eV, is highest (1.54) at the lower end of that range. Within 1.5 eV of the Fermi level it is lowest (0.49) at the upper end of that range.", "The remaining notes are on the crystal's structure and ground state.", "The search of magnetic orders also led to another form, with space group Amm2 and 14.86 Å³ per atom, which is 8 meV per atom lower, and which the energy above the hull doesn't count."]}, "run_times": {"this_property": ["Our DFT code, r²SCAN single point with density of states (6 atoms, 576 k-points, 3,825-point k-mesh for the density of states, spin-polarised): 44 s on 16 vCPUs (AMD EPYC)."]}}